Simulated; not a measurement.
{"formula": "ScGaF6", "space_group": "Fm-3m", "property": "Seebeck coefficient against doping and temperature", "of": {"carriers": "electrons"}, "method": {"name": "Boltzmann equation at a constant relaxation time, on HSE06's bands with spin–orbit coupling", "program": "The DFT code and BoltzTraP2 26.3.1", "known_error": "In our only tests with gaps over 1 eV in r²SCAN, on three oxides and TiCoSb, whose gaps reach 2.2 eV, it fell short of all 14 measured coefficients, typically by a third. Our tests had bands that were fitted to HSE06's levels at fewer k-points."}, "notes": ["Each mass is that of one parabolic band with as many electrons and the same conductivity or Seebeck coefficient.", "While one sign of carrier conducts, the coefficient depends on how the relaxation time changes with energy, and not on its length. The second set of values has scattering in proportion to the density of states, which in doped crystals missed measurements by more, nearly always falling short, and sometimes had the wrong sign.", "Doping only moves the Fermi level in the static crystal's bands, which is crude at 10²¹ per cm³. Phonon drag and polarons are left out, and whether the crystal can be so doped or so heated isn't calculated.", "The remaining notes are on the crystal's structure and ground state.", "The gap of a halide in r²SCAN is typically 25 to 35% too narrow, by our tests."], "caution": "Some of these results are doubtful; see the notes after them.", "values": {"net_doping_per_cm3": [1e+18, 1e+19, 1e+20, 1e+21], "seebeck_coefficient_microvolt_per_K": {"300 K": [-662, -468, -301, -215], "600 K": [-919, -721, -524, -335], "900 K": [-986, -787, -589, -393]}, "seebeck_coefficient_with_scattering_by_density_of_states_microvolt_per_K": {"300 K": [-525, -329, null, null], "600 K": [-733, -535, -337, -147], "900 K": [-841, -642, -445, -254]}, "conductivity_over_relaxation_time_1e18_per_ohm_m_s": {"300 K": [0.0057, 0.056, 0.46, 2.6], "600 K": [0.0016, 0.016, 0.16, 1.5], "900 K": [0.0013, 0.013, 0.13, 1.3]}, "fermi_level_above_the_conduction_band_bottom_eV": {"300 K": [-0.12, -0.06, 0.0, 0.06], "600 K": [-0.39, -0.27, -0.15, -0.03], "900 K": [-0.66, -0.48, -0.3, -0.12]}, "conductivity_mass_in_electron_masses": {"300 K": [5.0, 5.1, 6.1, 11], "600 K": [17, 17, 17, 19], "900 K": [22, 22, 22, 22]}, "seebeck_mass_in_electron_masses": {"300 K": [3.7, 3.8, 4.8, 11], "600 K": [14, 14, 14, 15], "900 K": [15, 15, 15, 15]}, "highest_power_factor_over_relaxation_time_1e10_W_per_m_K2_s": {"300 K": 12, "600 K": 17, "900 K": 20}, "doping_at_that_power_factor_per_cm3": {"300 K": 1e+21, "600 K": 1e+21, "900 K": 1e+21}, "seebeck_coefficient_at_that_power_factor_microvolt_per_K": {"300 K": -215, "600 K": -335, "900 K": -393}, "gap_of_these_bands_eV": 9.27}, "structure": {"cell": {"a": 7.789}, "sites": [["Sc", "4a", 0, 0, 0], ["Ga", "4b", 0.5, 0.5, 0.5], ["F", "24e", 0.2582, 0, 0]], "relaxed_in": "r²SCAN", "starting_structure": "a calculated one from the Alexandria database"}, "ground_state": {"method": "r²SCAN", "program": "dft", "energy_above_hull_meV_per_atom": 6, "magnetic_order": "none"}, "notes_on_the_results": {"notes": ["HSE06's levels were calculated at every k-point. A rough fit to them, from r²SCAN's bands, served only to choose the first of those k-points.", "The bands have a gap of 9.27 eV, against a gap of 7.49 eV in r²SCAN with spin–orbit coupling.", "Within 0.3 eV of their bottom, the conduction bands have minima at Γ (one valley), at X (3 valleys, 0.09 eV higher), at Γ (one valley, shared by 2 bands, 0.12 eV higher), at Γ (one valley, 0.14 eV higher) and further off at other points. Valleys with a barrier of under 15 meV between them count as one. Where two bands cross, the interpolation can make the crossing look like a valley.", "The sums count the calculated bands' states within 1.2 eV of the band edges, with BoltzTraP2's limit on the Fermi function's argument (fd._FD_XMAX) set to 60. For the second set, our script finds the mean squared velocity at each energy in bins of 0.005 meV, on up to eight randomly shifted k-meshes.", "BoltzTraP2 interpolated the bands from 56 k-points that symmetry leaves distinct, and misses further points near the edges by about 2 meV. As a check, the sums were repeated with those further points in the interpolation, with other random shifts. That changes the given tables of Seebeck coefficients and conductivities by 8% or less, with a coefficient's size taken as at least 86 μV/K and at most 500. Any that it changes by over 10%, or doesn't give, is null, as is an axis's coefficient wherever its conductivity is. So is any mass or power factor that rests on one, or itself changes by over 10%, or whose best doping isn't settled.", "The highest power factor is sought among the dopings of 10¹⁷ to 10²¹ per cm³ that give the coefficient the carriers' own sign, and leave the Fermi level within 0.5 eV of the gap. At 300, 600 and 900 K it is still rising at one of those limits.", "The remaining notes are on the crystal's structure and ground state.", "The crystal lies 6 meV per atom above another structure of this formula, one from our own calculations in space group R-3."]}, "run_times": {"this_property": ["r²SCAN+SOC single point with band energies, 2 runs (8 atoms, 4×4×4 k-mesh): 9 s (bands at 8 k-points) and 13 s (bands at 20 k-points) on 4 vCPUs (Intel Xeon).", "r²SCAN+SOC single point with band energies (8 atoms, 4×4×4 k-mesh, bands at 62 k-points): 6 s on 16 vCPUs (AMD EPYC).", "Gaussian-process model of a hybrid's correction to the bands, 4 runs: 1 to 2 s each on 4 vCPUs (AMD EPYC), summing to 6 s.", "HSE06+SOC single point with band energies, 3 runs (8 atoms, 4×4×4 k-mesh, light settings): from 31 s (bands at 20 k-points) to 34 s (bands at 16 k-points) on 16 vCPUs (AMD EPYC), summing to 98 s.", "HSE06+SOC single point with band energies, 2 runs (8 atoms, 4×4×4 k-mesh, light settings): 52 s (bands at 2 k-points) and 1.8 min (bands at 78 k-points) on 16 vCPUs (Intel Xeon).", "BoltzTraP2, band interpolation and Boltzmann transport, 2 runs (8 atoms, 14 bands): 45 s (56 irreducible k-points) and 55 s (80 irreducible k-points) on 4 vCPUs (AMD EPYC).", "BoltzTraP2, band interpolation and search for valleys (8 atoms, 14 bands, 56 irreducible k-points): 4 s on 4 vCPUs (AMD EPYC).", "Together these used 78 vCPU-minutes."]}}